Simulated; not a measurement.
{"formula": "Al2O3", "space_group": "Pm", "property": "Bader charges", "method": {"name": "r²SCAN, with Bader's analysis of the density", "program": "our DFT code", "known_error": "In our tests on over 100 crystals, our DFT code's and VASP's mean charges of an element differed by 0.01 e in the median, and by about 0.3 e at most, in perchlorates, where our DFT code's match a calculation with all the electrons."}, "notes": ["A Bader charge is not an oxidation state: in a salt it's usually smaller, and in an alloy it also counts how the atoms share the space.", "Our own script averages the atoms' charges, and gives any maximum of the density on a bond between two like atoms of a non-metal or metalloid to those atoms.", "The remaining notes are on the crystal's structure and ground state.", "The gap in r²SCAN is typically 20 to 30% too narrow, by our tests."], "structure": {"cell": {"a": 7.203, "b": 3.043, "c": 7.588, "beta": 90.66}, "sites": [["Al", "1a", 0, 0, 0], ["Al", "1a", 0.0011, 0, 0.3859], ["Al", "1a", 0.3799, 0, 0.1026], ["Al", "1a", 0.4267, 0, 0.5447], ["Al", "1b", 0.2023, 0.5, 0.7536], ["Al", "1b", 0.6871, 0.5, 0.2425], ["O", "1a", 0.1555, 0, 0.2026], ["O", "1a", 0.1674, 0, 0.5714], ["O", "1a", 0.2551, 0, 0.8905], ["O", "1a", 0.5385, 0, 0.345], ["O", "1a", 0.8093, 0, 0.1482], ["O", "1b", 0.4433, 0.5, 0.6536], ["O", "1b", 0.4964, 0.5, 0.0806], ["O", "1b", 0.8783, 0.5, 0.416], ["O", "1b", 0.9797, 0.5, 0.8769]], "relaxed_in": "r²SCAN", "starting_structure": "a calculated one from the Alexandria database"}, "values": {"mean_charges_e": {"Al": 2.58, "O": -1.72}, "mean_basin_volumes_Å3": {"Al": 3.4, "O": 15.5}}, "ground_state": {"method": "r²SCAN", "program": "our DFT code", "energy_above_hull_meV_per_atom": 114, "magnetic_order": "none"}, "notes_on_the_results": {"notes": ["The basins leave out 4% of the cell, where the density is under 0.001 electrons per bohr³.", "The remaining notes are on the crystal's structure and ground state.", "The crystal lies 114 meV per atom above another structure of this formula, a measured one (COD 2300448) in space group R-3c."]}, "run_times": {"this_property": ["Our DFT code, r²SCAN single point with Bader charges (15 atoms, 216 k-points): 31 s on 4 vCPUs (Intel Xeon)."]}}